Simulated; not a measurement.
{"formula": "BaZrO3", "space_group": "R-3c", "property": "elastic stiffness", "method": {"name": "r²SCAN, from the stresses under strains of about 1% with the atoms relaxed, at 0 K", "program": "dft", "known_error": "In our tests of r²SCAN on semiconductors and insulators without moments, the bulk modulus was typically 6% from the measured one (167 crystals), and the shear modulus 4%, mostly too high (57)."}, "notes": ["The constants are the independent ones, in Voigt's notation, with x along a and y in the plane of a and b.", "The first three moduli are a polycrystal's, as Hill's means of Reuss's and Voigt's bounds, and they give the sound speeds and the Debye temperature. The hydrostatic bulk modulus is a single crystal's, in the limit of zero pressure. The minimum conductivity is Cahill's estimate of what vibrations alone would carry in the same solid fully disordered, at high temperature, and isn't the crystal's.", "An elastically stable crystal can still have unstable vibrations.", "The remaining notes are on the crystal's structure and ground state.", "The gap in r²SCAN is typically 20 to 30% too narrow, by our tests."], "structure": {"cell": {"a": 5.947, "c": 14.564}, "sites": [["Ba", "6a", 0, 0, 0.25], ["Zr", "6b", 0, 0, 0], ["O", "18e", 0.4921, 0, 0.25]], "relaxed_in": "r²SCAN", "starting_structure": "a calculated one from the Open Quantum Materials Database"}, "values": {"bulk_modulus_GPa": 155, "shear_modulus_GPa": 94.2, "young_modulus_GPa": 235, "poisson_ratio": 0.25, "elastically_stable": true, "elastic_constants_GPa": {"C11": 279, "C12": 96.1, "C13": 93.7, "C33": 272, "C44": 99.0, "C14": -4.4}, "density_g_per_cm3": 6.18, "hydrostatic_bulk_modulus_GPa": 155, "bulk_modulus_bounds_GPa": [155, 155], "shear_modulus_bounds_GPa": [94.1, 94.4], "universal_anisotropy_index": 0.02, "bulk_over_shear_modulus": 1.65, "young_moduli_along_x_y_z_GPa": [230, 230, 226], "linear_compressibilities_along_x_y_z_per_TPa": [2.11, 2.11, 2.22], "longitudinal_sound_speed_km_per_s": 6.74, "transverse_sound_speed_km_per_s": 3.91, "mean_sound_speed_km_per_s": 4.33, "debye_temperature_K": 525, "minimum_lattice_thermal_conductivity_W_per_m_K": 1.3}, "measured": ["The measured isotropic shear modulus is 97.2 GPa, at 298 K, on a 96% dense polycrystal (Goretta et al., Physica C: Superconductivity, 1998).", "The measured isotropic Young's modulus is 240.5 GPa, at 298 K, on a 96% dense polycrystal (Goretta et al., Physica C: Superconductivity, 1998).", "The measured isotropic Poisson's ratio is 0.237, at 298 K, on a 96% dense polycrystal (Goretta et al., Physica C: Superconductivity, 1998).", "The measured Debye temperature is 544 K, by ultrasonic pulse echo (quoted by Knight, Journal of Materials Science, 2020).", "Crystals usually soften as they warm, so a modulus that is measured at room temperature tends to lie below the true one at 0 K.", "Measured on BaZrO3 (Pm-3m): Poisson's ratio 0.31.", "Measured on BaZrO3 (Pm-3m): Young's modulus 243 GPa.", "Measured on BaZrO3 (cubic, Pm-3m): density 6.26 g/cm³ (theoretical density).", "Measured on BaZrO3 (Pm-3m): density 6.26 g/cm³ (pycnometry).", "Measured on BaZrO3 (Pm-3m): shear modulus 103 GPa.", "Measured on BaZrO3 (cubic perovskite, Pm-3m): shear modulus 103 GPa."], "ground_state": {"method": "r²SCAN", "program": "dft", "energy_above_hull_meV_per_atom": 0, "magnetic_order": "none"}, "notes_on_the_results": {"notes": ["The remaining notes are on the crystal's structure and ground state.", "The crystal's structure is within 0.1 Å of space group Pm-3m."]}, "run_times": {"this_property": ["r²SCAN relaxation in a fixed cell for the elastic constants, 4 runs (10 atoms, 5×5×5 k-mesh): from 8 s to 13 s (both of those: 5 steps) on 16 vCPUs, summing to 43 s.", "r²SCAN relaxation in a fixed cell for the elastic constants (10 atoms, 5×5×5 k-mesh, 1 step): 7 s on 4 vCPUs (AMD EPYC).", "Together these used 12 vCPU-minutes."]}}